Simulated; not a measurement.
{"material": "amorphous Sc₀.₇Zr₀.₃O₁.₆₅ on GaN", "family": "amorphous insulators on GaN and silicon carbide", "design": {"channel": "GaN", "host": "Sc", "guest": "Zr", "share": 0.3, "nitrogen": 0}, "what": "one cell of amorphous Sc₀.₇Zr₀.₃O₁.₆₅", "formula": "Sc28Zr12O66", "method": "Quenched from the melt with the learned potential PET-MAD, which also gave the vibrations, and relaxed with its cell in r²SCAN (our DFT code). The gap with vibrations is from one snapshot, so its difference from the gap at rest is noisy. A gap is at Γ. It passes over one filled level for every 20 anions, and up to as many empty ones that are spread over fewer than ten atoms. The optical permittivity is from r²SCAN in VASP.", "check_against_measurements": {"summary": "Barriers for holes were compared with 18 photoemission values from three groups, mostly of simple oxides on GaN. A change of insulator within one group's values was 0.63 eV off, against 1.03 eV for predicting no change, but among the metal oxides alone it was hardly better than predicting no change. Barriers for electrons failed the same check (1.6 eV off, no better than no change), and oxynitrides, the interface's own dipole and the other properties are unchecked.", "properties": {"barrier for holes": {"bar": "missed, with an error in a change of 0.63 eV, where 0.5 was allowed and predicting no change gives 1.03", "least_change_taken_as_resolved": "0.65 eV"}}, "failed": {"barrier for electrons": "an error in a change of 1.63 eV, against a bar of 0.50 and 1.60 for predicting no change"}}, "known_limit": "Against 12 measured cases on GaN and SiC, ten of this method's conduction edges were within about 0.8 eV, as often high as low. MgO's was about 3 eV too low, and that of an oxide of Al and Ti 1.5 eV too high. So a change in the barrier for electrons between insulators was no better than predicting none.", "caveats": ["By our own rule, a cell is partly crystallised if its cations' strongest Bragg peak is over half a perfect crystal's. Glassy ones have 0.15 to 0.4 of it, and some lie between.", "The hybrid's gaps of these glasses can miss those of real films by about 2 eV either way. Silica's is 9.9 eV against a measured 8.9 (Afanas'ev and Stesmans, 2000), and MgO's barriers on GaN are 2.3 eV for holes and 0.1 for electrons, against a measured 1.2 and 2.8 (Supardan and colleagues, 2019)."], "quench_ps": 13.8, "partly_crystallised": false, "density_g_cm3": 4.046, "optical_permittivity_zz": 4.134, "gap_ev": {"r2scan": 4.4, "hse06": 5.557, "dielectric_dependent_pbe0": 6.245, "dielectric_dependent_pbe0_with_vibrations": 5.924}, "cations": {"Sc": {"anions_around": 5.893, "median_bond_angstrom": 2.113}, "Zr": {"anions_around": 6.0, "median_bond_angstrom": 2.098}}, "largest_force_left_ev_angstrom": 0.055, "structure_from_learned_potential": {"lattice_angstrom": [[11.23, 0.0, 0.0], [0.0, 11.23, 0.0], [0.0, 0.0, 11.23]], "sites_fractional": [["O", 0.2259, 0.3079, 0.0267], ["O", 0.4331, 0.7401, 0.5983], ["O", 0.0899, 0.4906, 0.704], ["O", 0.3618, 0.9924, 0.4792], ["O", 0.5259, 0.8865, 0.3111], ["O", 0.0054, 0.8213, 0.0025], ["Sc", 0.5566, 0.8256, 0.7173], ["Sc", 0.5072, 0.4932, 0.2126], ["Sc", 0.2892, 0.5809, 0.372], ["Sc", 0.8145, 0.23, 0.5122], ["Sc", 0.6047, 0.8181, 0.1668], ["Sc", 0.1385, 0.8769, 0.8493], ["Sc", 0.5369, 0.0653, 0.5584], ["O", 0.333, 0.4435, 0.7948], ["O", 0.0296, 0.8269, 0.256], ["O", 0.4237, 0.7974, 0.1176], ["Sc", 0.0251, 0.6897, 0.3808], ["O", 0.4724, 0.5746, 0.3902], ["O", 0.2214, 0.2521, 0.614], ["Sc", 0.0517, 0.0041, 0.26], ["O", 0.0127, 0.102, 0.6812], ["O", 0.0325, 0.4604, 0.9824], ["Zr", 0.3878, 0.6782, 0.9859], ["Sc", 0.5211, 0.7588, 0.4369], ["O", 0.2387, 0.7822, 0.9556], ["O", 0.6165, 0.6455, 0.1951], ["O", 0.6775, 0.1164, 0.4633], ["O", 0.6612, 0.0578, 0.1894], ["O", 0.029, 0.3825, 0.1996], ["Zr", 0.3627, 0.5956, 0.6888], ["Zr", 0.7793, 0.0441, 0.0424], ["Sc", 0.1334, 0.4052, 0.5449], ["O", 0.8873, 0.1532, 0.3508], ["Sc", 0.5031, 0.133, 0.8499], ["O", 0.9161, 0.6788, 0.5349], ["O", 0.8739, 0.2055, 0.9946], ["O", 0.1093, 0.8114, 0.5112], ["O", 0.7872, 0.4289, 0.0788], ["Sc", 0.2454, 0.1048, 0.0718], ["O", 0.4114, 0.1017, 0.0116], ["O", 0.9759, 0.3288, 0.489], ["O", 0.6414, 0.1438, 0.9737], ["Zr", 0.6183, 0.499, 0.4764], ["Sc", 0.1589, 0.4273, 0.8571], ["O", 0.5267, 0.4611, 0.6408], ["Zr", 0.0366, 0.666, 0.6626], ["O", 0.4829, 0.5323, 0.0336], ["Sc", 0.8585, 0.8124, 0.8655], ["O", 0.1632, 0.0432, 0.9176], ["O", 0.0904, 0.1569, 0.1705], ["Sc", 0.2777, 0.8446, 0.56], ["O", 0.2203, 0.7061, 0.6989], ["O", 0.5473, 0.2097, 0.6805], ["Zr", 0.1839, 0.1342, 0.7549], ["O", 0.8246, 0.6575, 0.0395], ["O", 0.8928, 0.992, 0.1733], ["O", 0.9985, 0.8408, 0.7334], ["O", 0.527, 0.3222, 0.1165], ["O", 0.7876, 0.2086, 0.6924], ["O", 0.1244, 0.565, 0.4577], ["Sc", 0.6766, 0.3223, 0.9924], ["O", 0.1178, 0.0707, 0.4161], ["O", 0.6704, 0.6634, 0.4929], ["O", 0.7303, 0.3805, 0.55], ["O", 0.8538, 0.0034, 0.8719], ["O", 0.326, 0.7666, 0.3882], ["Sc", 0.5141, 0.1484, 0.1467], ["Sc", 0.7645, 0.014, 0.3411], ["Sc", 0.7768, 0.798, 0.5591], ["Zr", 0.9043, 0.1638, 0.8106], ["O", 0.4306, 0.2275, 0.4933], ["O", 0.066, 0.2608, 0.8468], ["Sc", 0.0259, 0.9599, 0.5697], ["Zr", 0.8763, 0.7949, 0.1572], ["O", 0.2073, 0.964, 0.69], ["Sc", 0.1788, 0.4807, 0.1379], ["O", 0.9223, 0.6401, 0.8081], ["Sc", 0.3587, 0.9049, 0.276], ["O", 0.7362, 0.8668, 0.0302], ["O", 0.609, 0.8853, 0.5475], ["O", 0.2577, 0.5417, 0.9848], ["Sc", 0.4003, 0.3866, 0.973], ["Zr", 0.8729, 0.5223, 0.9369], ["O", 0.7721, 0.4012, 0.8481], ["Sc", 0.7652, 0.5467, 0.2053], ["O", 0.6583, 0.4421, 0.3115], ["O", 0.208, 0.9454, 0.1696], ["O", 0.5079, 0.9888, 0.7426], ["O", 0.3609, 0.1076, 0.2504], ["O", 0.1655, 0.6397, 0.2214], ["O", 0.871, 0.937, 0.4901], ["O", 0.3118, 0.4779, 0.5584], ["Zr", 0.0304, 0.2642, 0.3312], ["O", 0.3438, 0.2059, 0.7984], ["O", 0.7519, 0.8389, 0.2781], ["O", 0.5416, 0.3314, 0.8723], ["Sc", 0.0323, 0.2803, 0.0462], ["Sc", 0.6628, 0.3476, 0.7161], ["Sc", 0.1476, 0.7848, 0.1119], ["O", 0.1963, 0.3081, 0.3849], ["O", 0.7322, 0.7968, 0.7368], ["O", 0.3291, 0.4715, 0.2328], ["Zr", 0.395, 0.3169, 0.6529], ["O", 0.461, 0.6952, 0.8249], ["O", 0.897, 0.6415, 0.2669], ["Zr", 0.2915, 0.1553, 0.4132]]}, "structure_after_r2scan": {"lattice_angstrom": [[11.457, -0.048, 0.277], [-0.048, 11.094, -0.173], [0.277, -0.173, 11.018]], "sites_fractional": [["O", 0.2208, 0.3439, 0.02], ["O", 0.4355, 0.7413, 0.5967], ["O", 0.0891, 0.492, 0.7186], ["O", 0.3592, 0.9932, 0.4781], ["O", 0.5265, 0.8897, 0.3112], ["O", 0.0163, 0.8098, 0.9953], ["Sc", 0.5591, 0.8251, 0.7097], ["Sc", 0.4999, 0.4901, 0.2129], ["Sc", 0.2885, 0.5771, 0.39], ["Sc", 0.8156, 0.2259, 0.5064], ["Sc", 0.61, 0.8239, 0.1607], ["Sc", 0.1423, 0.8736, 0.8487], ["Sc", 0.5357, 0.0603, 0.5471], ["O", 0.3339, 0.4616, 0.815], ["O", 0.0265, 0.8218, 0.2501], ["O", 0.4365, 0.8098, 0.1103], ["Sc", 0.0267, 0.6842, 0.3746], ["O", 0.47, 0.5646, 0.3991], ["O", 0.2285, 0.2448, 0.6107], ["Sc", 0.0471, 0.9989, 0.2633], ["O", 0.0177, 0.1113, 0.6833], ["O", 0.0158, 0.463, 0.9913], ["Zr", 0.3852, 0.6871, 0.9865], ["Sc", 0.5259, 0.7506, 0.4254], ["O", 0.2577, 0.8149, 0.9584], ["O", 0.601, 0.649, 0.1996], ["O", 0.6783, 0.1164, 0.4548], ["O", 0.6608, 0.0521, 0.1873], ["O", 0.0361, 0.3788, 0.2074], ["Zr", 0.3657, 0.5998, 0.6932], ["Zr", 0.7836, 0.0457, 0.0395], ["Sc", 0.1319, 0.3999, 0.5589], ["O", 0.8957, 0.1483, 0.3453], ["Sc", 0.503, 0.1317, 0.8432], ["O", 0.9165, 0.6816, 0.5335], ["O", 0.8703, 0.2116, 0.0045], ["O", 0.1163, 0.8113, 0.5074], ["O", 0.7656, 0.4399, 0.0711], ["Sc", 0.2474, 0.0747, 0.0778], ["O", 0.4046, 0.1304, 0.0085], ["O", 0.9786, 0.3233, 0.4991], ["O", 0.638, 0.1305, 0.9702], ["Zr", 0.6161, 0.4918, 0.4748], ["Sc", 0.1595, 0.4542, 0.8777], ["O", 0.5236, 0.4599, 0.645], ["Zr", 0.0393, 0.6634, 0.6537], ["O", 0.4451, 0.5259, 0.0382], ["Sc", 0.8555, 0.8159, 0.8502], ["O", 0.1627, 0.0462, 0.9218], ["O", 0.1007, 0.1504, 0.1659], ["Sc", 0.2793, 0.8447, 0.5636], ["O", 0.2207, 0.711, 0.7066], ["O", 0.5445, 0.2074, 0.6727], ["Zr", 0.1816, 0.1406, 0.7626], ["O", 0.8183, 0.6564, 0.0394], ["O", 0.8943, 0.9885, 0.1681], ["O", 0.0018, 0.8415, 0.7303], ["O", 0.5275, 0.3193, 0.1178], ["O", 0.7821, 0.1945, 0.6825], ["O", 0.1185, 0.5665, 0.4844], ["Sc", 0.6797, 0.312, 0.9931], ["O", 0.1174, 0.0747, 0.4154], ["O", 0.6736, 0.6571, 0.4804], ["O", 0.7306, 0.379, 0.5457], ["O", 0.8602, 0.0131, 0.8649], ["O", 0.3364, 0.7605, 0.3911], ["Sc", 0.514, 0.1443, 0.1453], ["Sc", 0.7677, 0.0099, 0.3341], ["Sc", 0.7792, 0.7968, 0.5429], ["Zr", 0.8993, 0.1808, 0.8069], ["O", 0.434, 0.2314, 0.4853], ["O", 0.0662, 0.2669, 0.8535], ["Sc", 0.0279, 0.9597, 0.5718], ["Zr", 0.882, 0.7922, 0.1484], ["O", 0.2042, 0.9695, 0.6893], ["Sc", 0.1821, 0.4828, 0.1547], ["O", 0.9097, 0.6395, 0.7987], ["Sc", 0.3609, 0.9016, 0.2817], ["O", 0.7461, 0.8657, 0.0196], ["O", 0.6127, 0.8832, 0.5365], ["O", 0.2159, 0.5979, 0.0111], ["Sc", 0.4006, 0.3609, 0.9707], ["Zr", 0.8696, 0.5181, 0.9295], ["O", 0.7904, 0.3715, 0.8406], ["Sc", 0.7549, 0.5579, 0.2069], ["O", 0.6533, 0.4387, 0.3042], ["O", 0.21, 0.9299, 0.1798], ["O", 0.4985, 0.9865, 0.7339], ["O", 0.3625, 0.1004, 0.25], ["O", 0.166, 0.6396, 0.2521], ["O", 0.8807, 0.9373, 0.4801], ["O", 0.309, 0.4754, 0.567], ["Zr", 0.0397, 0.2588, 0.337], ["O", 0.3447, 0.218, 0.8023], ["O", 0.7507, 0.8313, 0.2749], ["O", 0.553, 0.3274, 0.8719], ["Sc", 0.0366, 0.2781, 0.0466], ["Sc", 0.6646, 0.34, 0.7133], ["Sc", 0.1487, 0.7641, 0.1046], ["O", 0.1992, 0.3106, 0.3883], ["O", 0.7332, 0.804, 0.7258], ["O", 0.3255, 0.4683, 0.2466], ["Zr", 0.3964, 0.3181, 0.6503], ["O", 0.4677, 0.6969, 0.8237], ["O", 0.8994, 0.6369, 0.2603], ["Zr", 0.2899, 0.1572, 0.4202]]}, "run_times": ["r²SCAN and HSE06 on the channel's crystal in our DFT code (4 atoms): 11 s on 16 vCPUs (Intel Xeon).", "melt, quench and vibrations of the glass with PET-MAD, 6 runs (106 atoms): 1,448 to 1,593 s each on 4 vCPUs (AMD EPYC, Intel Xeon).", "r²SCAN relaxation of the glass in our DFT code, 6 runs (106 atoms): 140 to 406 s each on 16 vCPUs (AMD EPYC, Intel Xeon).", "levels of the glass in our DFT code, once with HSE06 and twice with dielectric-dependent PBE0, 6 runs (106 atoms): 230 to 471 s each on 16 vCPUs (AMD EPYC, Intel Xeon).", "melt and quench of the insulator on the channel with PET-MAD, 10 runs (283 atoms): 619 to 1,428 s each on 16 vCPUs (AMD EPYC, Intel Xeon).", "r²SCAN relaxation of the stack in our DFT code, 10 runs (373 atoms): 286 to 823 s each on 16 vCPUs (AMD EPYC, Intel Xeon)."]}